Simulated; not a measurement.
{"formula": "Ca3Pt3Ge", "space_group": "C2/m", "property": "relaxed structure and formation energy", "method": {"name": "r²SCAN", "program": "our DFT code", "known_error": "On alloys and other crystals with few anions or none in our tests, it missed measured formation enthalpies by 0.05 eV per atom and volumes by 1.5% on average. Its competing phases and elements may have used any of our builds. Put on one zero, their energies agreed within 0.13 meV per atom in nine of ten, but about one magnetic run in fifty ended in another state."}, "notes": ["A learned potential took the relaxation's first steps, and DFT finished it. No distortion of lower symmetry was looked for, except any that an order of spins or orbitals brings, so the crystal may be unstable against one.", "The values with spin–orbit coupling rest on a further run, with no atom moved. All the others leave it out. In our tests on six compounds, our DFT code and VASP differed by 0.01 eV per atom on average in the coupling's effect on the formation energy.", "The hull is built from a list of measured and predicted phases of these elements, in the same method. Most of those were relaxed by a learned potential and then loosely by DFT, which in a few left the potential's cell as it was.", "In our tests the cohesive energies of 22 transition metals missed by 0.4 eV per atom on average, and a compound carries its elements' errors in proportion.", "The states at the Fermi level are averaged over about 0.1 eV.", "A label such as Ca1 counts that element's sites, in the structure's order.", "The formation energy is relative to fcc Ca, fcc Pt and diamond Ge.", "Our list of phases has no other structure of this formula, so none was compared."], "values": {"formation_energy_eV_per_atom": -0.947, "energy_above_hull_meV_per_atom": 68, "cohesive_energy_eV_per_atom": 4.83, "band_gap_eV": 0.0, "states_at_fermi_level_per_eV_per_atom": 0.39, "unenhanced_sommerfeld_coefficient_mJ_per_K2_per_mol_of_atoms": 0.92, "density_g_per_cm3": 8.38, "volume_Å3_per_atom": 22.02, "magnetic_order": "none", "formation_energy_with_spin_orbit_eV_per_atom": -0.911, "band_gap_with_spin_orbit_eV": 0.0, "states_at_fermi_level_with_spin_orbit_per_eV_per_atom": 0.42, "dimensions_of_bonding": 3, "is_polar": false, "nearest_neighbours_Å": {"Pt–Ge": 2.46, "Pt–Pt": 2.67, "Ca–Pt": 2.99, "Ca–Ge": 3.04}, "neighbours": {"Ca1": "4 Ge (2 at 3.04, 1 at 3.13 and 1 at 3.33 Å), 7 Pt at 3.05 to 3.33 Å and 3 Ca (2 at 3.67 and 1 at 3.68 Å)", "Ca2": "7 Pt at 2.99 to 3.23 Å and 6 Ca at 3.61 to 3.76 Å", "Ca3": "6 Pt at 3.01 to 3.18 Å, 2 Ge at 3.39 Å and 6 Ca at 3.62 to 3.85 Å", "Pt1": "3 Ge (2 at 2.47 and 1 at 2.59 Å), 1 Pt at 2.83 Å and 6 Ca (2 at 3.12, 3 at 3.18 and 1 at 3.33 Å)", "Pt2": "2 Pt at 2.67 and 2.69 Å (110° apart) and 7 Ca at 2.99 to 3.12 Å", "Pt3": "1 Ge at 2.46 Å, 1 Pt at 2.67 Å (Ge–Pt–Pt 120°) and 7 Ca at 3.03 to 3.23 Å", "Ge": "4 Pt (1 at 2.46, 2 at 2.47 and 1 at 2.59 Å) and 6 Ca at 3.04 to 3.39 Å"}, "shortest_distances_of_other_pairs_Å": {"Ge–Ge": 3.52}, "lowest_mixture_of_other_formulas": [{"formula": "Ca2Pt2Ge", "space_group": "C2/c", "share_of_atoms": 0.714, "formation_energy_eV_per_atom": -1.033, "structure_is_from": "the Materials Project"}, {"formula": "CaPt", "space_group": "P6_3/mmc", "share_of_atoms": 0.286, "formation_energy_eV_per_atom": -0.971, "structure_is_by_analogy": true}], "energy_above_that_mixture_meV_per_atom": 68}, "structure": {"cell": {"a": 10.56, "b": 4.251, "c": 14.641, "beta": 110.29}, "sites": [["Ca", "4i", 0.0218, 0, 0.3808], ["Ca", "4i", 0.1043, 0, 0.9251], ["Ca", "4i", 0.2497, 0, 0.2249], ["Pt", "4i", 0.3574, 0, 0.4566], ["Pt", "4i", 0.3859, 0, 0.9217], ["Pt", "4i", 0.4462, 0, 0.7589], ["Ge", "4i", 0.264, 0, 0.5988]], "relaxed_in": "r²SCAN", "before_relaxation": {"source": "a calculated one from the Alexandria database", "space_group": "C2/m", "cell": {"a": 10.664, "b": 4.26, "c": 14.758, "beta": 110.02}, "sites": [["Ca", "4i", 0.0202, 0, 0.3807], ["Ca", "4i", 0.1048, 0, 0.9251], ["Ca", "4i", 0.2482, 0, 0.2243], ["Pt", "4i", 0.3575, 0, 0.4562], ["Pt", "4i", 0.386, 0, 0.922], ["Pt", "4i", 0.4487, 0, 0.7591], ["Ge", "4i", 0.2656, 0, 0.5994]]}}, "notes_on_the_results": {"notes": ["No lower state came from starting with parallel spins."]}, "run_times": {"relaxation_and_ground_state": ["The learned potential PET-MAD, first guess at the structure, which DFT may not use (14 atoms): 12 s on 4 vCPUs (AMD EPYC).", "Our DFT code, r²SCAN single point, 2 runs (14 atoms): 38 s (120 k-points, light settings) and 39 s (36 k-points, spin-polarised) on 4 vCPUs (Intel Xeon).", "Our DFT code, r²SCAN single point, 3 runs (14 atoms): from 10 s (288 k-points) to 23 s (120 k-points, spin-polarised, light settings) on 16 vCPUs, summing to 55 s.", "Our DFT code, r²SCAN relaxation (14 atoms, 144 k-points, 5 steps): 28 s on 16 vCPUs (Intel Xeon).", "Our DFT code, r²SCAN single point with band energies (14 atoms, 144 k-points, bands at 236 k-points): 38 s on 16 vCPUs (Intel Xeon).", "Our DFT code, r²SCAN single point with density of states (14 atoms, 98 k-points, 784-point k-mesh for the density of states): 25 s on 16 vCPUs (Intel Xeon).", "Our DFT code, r²SCAN+SOC single point with density of states (14 atoms, 98 k-points, 784-point k-mesh for the density of states): 2.9 min on 16 vCPUs (Intel Xeon).", "Together these used 90 vCPU-minutes."]}}